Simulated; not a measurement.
{"formula": "K2NaSb", "space_group": "P6_3/mmc", "property": "orbital make-up of the electronic states", "method": {"name": "r²SCAN+rVV10, with Löwdin's projections of the states", "program": "our DFT code", "known_error": "In our tests on 61 crystals, our DFT code and VASP agreed within 0.05 eV on a centre and 1 point on a share nine times in ten, but another choice of orbitals often changes a share by 10 to 60% of itself, and typically moves a centre by 0.1 eV, or by 0.3 for an early metal's d and 0.7 for a metal's p."}, "notes": ["Our DFT code projects the states on free atoms' orbitals, made orthogonal by Löwdin's method, and our own script averages over energy, so counts and shares are approximate.", "A shell's centre is the mean energy of the middle 80% of its filled states, over all its element's atoms, and its marks are the means around their 10% and 90% points. Its count includes its share of the bonds, so a formally empty shell has one too.", "Energies are from the valence-band top, and states are counted down to −17 eV. A shell may have gaps between its marks, so its centre is a mean and needn't be a level. Weight in a distant band can pull a mark far out, and the centre too.", "The shares of the highest filled and the lowest empty state are means over any states that are degenerate with them. Those within 0.3 eV can differ, since a flatter band nearby can outweigh that state.", "These states are calculated without spin–orbit coupling, which would split Sb 5p.", "The remaining notes are on the crystal's structure and ground state.", "Without spin–orbit coupling, a narrow gap in r²SCAN+rVV10 of a compound of Sb, Te, Hg or Tl can be too wide as well as too narrow.", "With spin–orbit coupling a gap in r²SCAN+rVV10 is usually too narrow, so it needn't be nearer the real one than the gap without."], "caution": "Some of these results are doubtful; see the notes after them.", "values": {"filled_shells": {"K 3p": {"electrons_per_atom": 6.0, "centre_eV": -14.73, "lower_mark_eV": -14.9, "upper_mark_eV": -14.6}, "Sb 5s": {"electrons_per_atom": 1.8, "centre_eV": -7.47, "lower_mark_eV": -7.6, "upper_mark_eV": -7.3}, "Sb 5p": {"electrons_per_atom": 4.8, "centre_eV": -0.56, "lower_mark_eV": -1.3, "upper_mark_eV": -0.2}}, "shares_within_0.3_eV_of_the_valence_band_top_percent": {"Sb 5p": 94, "the rest": 6}, "shares_within_0.3_eV_of_the_conduction_band_bottom_percent": {"Sb 5s": 24, "Sb 5p": 11, "the rest": 65}, "shares_of_the_highest_filled_state_percent": {"Sb 5p": 96, "the rest": 4}, "shares_of_the_lowest_empty_state_percent": {"Sb 5s": 27, "the rest": 73}}, "structure": {"cell": {"a": 5.585, "c": 10.905}, "sites": [["K", "4f", "1/3", "2/3", 0.5856], ["Na", "2b", 0, 0, 0.25], ["Sb", "2c", "1/3", "2/3", 0.25]], "relaxed_in": "r²SCAN+rVV10", "starting_structure": "a calculated one, made by putting other elements into a structure from the Materials Project or the Crystallography Open Database and relaxing it with the learned potential PET-OMat"}, "ground_state": {"method": "r²SCAN+rVV10", "program": "our DFT code", "energy_above_hull_meV_per_atom": 0, "magnetic_order": "none"}, "notes_on_the_results": {"notes": ["The highest energy at which K 3p holds most of the states is −14.55 eV, and the next band begins 6.85 eV above that.", "The rest of the states lies in shells that aren't named, such as most elements' outer s, or in no orbital, as between the atoms. At the conduction-band bottom it is so large that the named shells are a poor description. Most metals' empty p shells aren't projected on, so their neighbours' counts and shares take in part of that weight."]}, "run_times": {"this_property": ["Our DFT code, r²SCAN+rVV10 single point with density of states (8 atoms, 108 k-points, 720-point k-mesh for the density of states): 14 s on 16 vCPUs (Intel Xeon)."]}}